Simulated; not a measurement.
{"guest": "H", "face": "Al₃Sc(111)", "about": "H on the face and between the atoms under it. That bears on whether it gathers at the face of a growing film of Al3Sc, or is buried in it. The face was cut from the crystal with a = 4.09 Å, with Al and Sc outermost.", "coverage": "1 H atom in the cell, or 1.1 on each nm²", "method": "Plane-wave PAW DFT in VASP 6.6.1, with its usual datasets at 450 eV. rev-vdW-DF2 made the structures, from the proposals of the learned potential PET-MAD. RPBE, BEEF-vdW and r²SCAN+rVV10 are single points on those, with all lengths scaled to each one's own lattice. The face is an ideal one, in a small cell with no other defect, and energies are electronic unless they say otherwise. The slab is Al54Sc18, 12.0 Å thick with its lowest 24 atoms held, in a cell of 0.87 nm² by 25.3 Å. Its k-mesh is 2×2 shifted for structures and 4×4 shifted for energies, which are extrapolated from a Gaussian smearing of 0.2 eV, and have a dipole correction. The slab's runs have no spin, and each state was tested for a magnet from one start in rev-vdW-DF2. Against rev-vdW-DF2's, lengths are +1.1% in RPBE, +0.1% in BEEF-vdW, -0.3% in r²SCAN+rVV10. A depth is measured from the surface that a ball of radius 4 Å traces as it rolls over the film's nuclei. An atom is on the face where that is negative, shallow down to 2.15 Å, and deep from there to 4.3 Å.", "search": "PET-MAD relaxed 224 starts of the atom, on the face and under it, and found 19 minima that leave the other atoms on their sites. DFT relaxed the lowest few of each zone. A zone's state is the lowest that ended there. Any structure in which whole planes of the film had slid was set aside, even if lower, since these values are for the unfaulted film. PET-MAD then tried 35 bands between near minima, and 48 pushes of the atom. A top is the highest saddle that DFT converged on the lowest route that was found between two states, and was followed down on both sides. A route may begin at any site on the face whose depth is less than −0.8 Å, since moves along the face are taken to be easier. A lower state or route may exist, and a hop this near the face needn't have the bulk's barrier.", "known_errors": ["Our check against measurements, mostly quoted ones, had only lone atoms in pure metals, with no halogen and only two on a lattice site. It added the interstitials' zero-point energies. For the deepest H's energy against the enthalpy of solution in the bulk, in 14 cases (H), rev-vdW-DF2 was off by a mean 0.11 eV (24% of their mean size), and by 21% in the changes between them, which met our mark. The first figure is 42% in RPBE, 52% in BEEF-vdW and 23% in r²SCAN+rVV10. For the face's state against the deepest, beside the enthalpy of segregation, in 15 cases (C, S, Si and H), rev-vdW-DF2 was off by a mean 0.29 eV (23% of their mean size), and by 56% in the changes between them, which missed our mark. The first figure is 25% in RPBE, 25% in BEEF-vdW and 30% in r²SCAN+rVV10. Those on a lattice site were off by 0.70 eV (50%) and 0.75 eV (79%), against measurements that we had marked beforehand as weak.", "For the barriers against measured ones, most of which are of diffusion in the bulk and were set beside the inner hop's, in 15 cases (C, H, N and O), rev-vdW-DF2 was off by a mean 0.24 eV (18% of their mean size), and by 34% in the changes between them, which missed our mark. The first figure is 17% in RPBE, 19% in BEEF-vdW and 19% in r²SCAN+rVV10.", "In random samples, the differences between a case's states and tops moved by a mean 0.01 eV (1% of their mean size) and at most 0.10 eV, in 174 cases, with two more k-points each way in rev-vdW-DF2. Lone atoms' formation energies then moved by a mean 0.01 eV (1% of their mean size) and at most 0.14 eV, in 171 cases. The Bader charges' grid wasn't tested.", "Our DFT code, a second code with its own datasets, differed on the energies between states and tops by a mean 0.02 eV (1% of their mean size) and at most 0.14 eV, in 122 cases, and in r²SCAN+rVV10 by a mean 0.02 eV (1% of their mean size) and at most 0.15 eV, in 122 cases. It didn't repeat the formation energies.", "On lattice sites, a larger slab moved those differences in rev-vdW-DF2 by a mean 0.11 eV (13% of their mean size) and at most 0.53 eV, in 18 cases, and the formation energies by a mean 0.09 eV (5% of their mean size) and at most 0.59 eV, in 20 cases.", "Between the atoms, a larger slab moved those differences in rev-vdW-DF2 by a mean 0.08 eV (4% of their mean size) and at most 0.37 eV, in 9 cases, and the formation energies by a mean 0.05 eV (4% of their mean size) and at most 0.20 eV, in 9 cases.", "With three times the starts, on the same potential, 1 of 119 states and 1 of 15 tops were new or over 0.05 eV lower."], "states": {"on the face": {"formation_energy_eV": {"from": "½ H2, in the gas", "rev-vdW-DF2": -0.46, "RPBE": -0.3, "BEEF-vdW": -0.34, "r²SCAN+rVV10": -0.53, "range": "0.23 eV, 56% of their mean size", "signs": "agree"}, "in_rev-vdW-DF2": {"depth_Å": -1.26, "height_over_the_clean_face's_outermost_atoms_Å": 0.76, "nearest_neighbours_Å": {"Al": [1.89, 1.89], "Sc": [2.03]}, "bader_charge_e": -0.86, "largest_move_of_a_film_atom_Å": 0.09, "strain_energy_of_the_film_without_its_guests_on_the_structures_mesh_eV": 0.04, "wavenumbers_cm-1": "722 858 1078", "it_and_its_neighbours_Å": "H 0.00 0.00 0.76; Al -0.98 1.36 -0.10; Al 1.67 -0.17 -0.10; Sc -0.89 -1.55 -0.20"}}, "shallow": {"formation_energy_eV": {"from": "½ H2, in the gas", "rev-vdW-DF2": 0.15, "RPBE": 0.36, "BEEF-vdW": 0.36, "r²SCAN+rVV10": 0.19, "range": "0.21 eV, 79% of their mean size", "signs": "agree"}, "energy_over_that_on_the_face_eV": {"rev-vdW-DF2": 0.6, "RPBE": 0.66, "BEEF-vdW": 0.7, "r²SCAN+rVV10": 0.72, "range": "0.12 eV, 18% of their mean size", "signs": "agree"}, "in_rev-vdW-DF2": {"depth_Å": 1.0, "height_over_the_clean_face's_outermost_atoms_Å": -1.28, "nearest_neighbours_Å": {"Al": [1.86, 1.89], "Sc": [2.06, 2.1]}, "bader_charge_e": -0.93, "largest_move_of_a_film_atom_Å": 0.31, "strain_energy_of_the_film_without_its_guests_on_the_structures_mesh_eV": 0.2, "wavenumbers_cm-1": "633 926 1046", "it_and_its_neighbours_Å": "H 0.00 0.00 -1.28; Al 0.16 -1.25 -2.65; Al 1.05 0.32 0.26; Sc -1.45 -1.10 -0.31; Sc 0.15 1.67 -2.55"}}, "deep": {"formation_energy_eV": {"from": "½ H2, in the gas", "rev-vdW-DF2": 0.41, "RPBE": 0.59, "BEEF-vdW": 0.62, "r²SCAN+rVV10": 0.45, "range": "0.21 eV, 41% of their mean size", "signs": "agree"}, "energy_over_that_on_the_face_eV": {"rev-vdW-DF2": 0.87, "RPBE": 0.89, "BEEF-vdW": 0.96, "r²SCAN+rVV10": 0.98, "range": "0.11 eV, 12% of their mean size", "signs": "agree"}, "in_rev-vdW-DF2": {"depth_Å": 3.38, "height_over_the_clean_face's_outermost_atoms_Å": -3.71, "nearest_neighbours_Å": {"Al": [1.82, 1.84], "Sc": [2.05, 2.09]}, "bader_charge_e": -0.97, "largest_move_of_a_film_atom_Å": 0.23, "strain_energy_of_the_film_without_its_guests_on_the_structures_mesh_eV": 0.2, "wavenumbers_cm-1": "690 1064 1068", "it_and_its_neighbours_Å": "H 0.00 0.00 -3.71; Al 0.20 1.20 -5.06; Al 1.11 -0.46 -2.32; Sc -1.39 1.06 -2.64; Sc 0.22 -1.73 -4.86"}}}, "barriers": {"rates": "By transition-state theory for one atom, at kT/h over the highest in free energy of the top and the two states, with no tunnelling or count of equivalent paths. Only that atom vibrates, harmonically and as in rev-vdW-DF2, with modes under 50 cm⁻¹ raised to that. At a top it has the two modes across its own motion.", "°C": [200, 300, 400], "from the face to the shallow state": {"route": "PET-MAD's route has 1 saddle.", "inward": {"barrier_eV": {"rev-vdW-DF2": 0.62, "RPBE": 0.68, "BEEF-vdW": 0.73, "r²SCAN+rVV10": 0.74, "range": "0.12 eV, 17% of their mean size"}, "rev-vdW-DF2_zero_point_change_to_the_top_eV": -0.04, "rev-vdW-DF2_prefactor_at_300_°C_per_s": "9.8e+12", "log10_rate_constant_per_s": {"rev-vdW-DF2": [6.6, 7.8, 8.7], "RPBE": [6.0, 7.3, 8.2], "BEEF-vdW": [5.5, 6.9, 7.9], "r²SCAN+rVV10": [5.4, 6.8, 7.7], "range": [1.2, 1.0, 1.0]}}, "outward": {"barrier_eV": {"rev-vdW-DF2": 0.02, "RPBE": 0.02, "BEEF-vdW": 0.02, "r²SCAN+rVV10": 0.03, "range": "0.01 eV, of values near zero"}, "rev-vdW-DF2_zero_point_change_to_the_top_eV": -0.03, "rev-vdW-DF2_prefactor_at_300_°C_per_s": "9.5e+12", "log10_rate_constant_per_s": {"rev-vdW-DF2": [13.0, 13.1, 13.1], "RPBE": [13.0, 13.1, 13.1], "BEEF-vdW": [13.0, 13.1, 13.1], "r²SCAN+rVV10": [13.0, 13.0, 13.1], "range": [0.0, 0.1, 0.0]}}, "top_in_rev-vdW-DF2": {"depth_Å": 0.78, "height_over_the_clean_face's_outermost_atoms_Å": -1.12, "nearest_neighbours_Å": {"Al": [1.86, 2.14], "Sc": [2.03, 2.06]}, "bader_charge_e": -0.93, "largest_move_of_a_film_atom_Å": 0.27, "strain_energy_of_the_film_without_its_guests_on_the_structures_mesh_eV": 0.14, "wavenumbers_cm-1": "846 1230", "it_and_its_neighbours_Å": "H 0.00 0.00 -1.12; Al 1.31 0.01 0.22; Sc -1.23 -1.38 -0.29; Sc 0.38 1.42 -2.56; Al 0.41 -1.49 -2.60"}, "minima_on_its_two_sides_in_rev-vdW-DF2": {"outer": {"is": "shallow", "depth_Å": 0.28, "eV_against_the_top_on_the_structures_mesh": -0.07}, "inner": {"is": "shallow", "depth_Å": 0.98, "eV_against_the_top_on_the_structures_mesh": -0.02}}}, "from the shallow state to the deep state": {"route": "PET-MAD's route has 3 saddles, of which DFT tried the highest 3. DFT tried the tops of 2 routes.", "inward": {"barrier_eV": {"rev-vdW-DF2": 0.37, "RPBE": 0.33, "BEEF-vdW": 0.35, "r²SCAN+rVV10": 0.36, "range": "0.04 eV, 11% of their mean size"}, "rev-vdW-DF2_zero_point_change_to_the_top_eV": 0.0, "rev-vdW-DF2_prefactor_at_300_°C_per_s": "8.7e+12", "log10_rate_constant_per_s": {"rev-vdW-DF2": [9.0, 9.7, 10.2], "RPBE": [9.4, 10.1, 10.5], "BEEF-vdW": [9.2, 9.9, 10.3], "r²SCAN+rVV10": [9.2, 9.8, 10.3], "range": [0.4, 0.4, 0.3]}}, "outward": {"barrier_eV": {"rev-vdW-DF2": 0.11, "RPBE": 0.1, "BEEF-vdW": 0.1, "r²SCAN+rVV10": 0.1, "range": "0.01 eV, 10% of their mean size"}, "rev-vdW-DF2_zero_point_change_to_the_top_eV": -0.02, "rev-vdW-DF2_prefactor_at_300_°C_per_s": "9.3e+12", "log10_rate_constant_per_s": {"rev-vdW-DF2": [12.0, 12.2, 12.3], "RPBE": [12.0, 12.2, 12.4], "BEEF-vdW": [12.1, 12.3, 12.4], "r²SCAN+rVV10": [12.1, 12.3, 12.4], "range": [0.1, 0.1, 0.1]}}, "top_in_rev-vdW-DF2": {"depth_Å": 2.24, "height_over_the_clean_face's_outermost_atoms_Å": -2.71, "nearest_neighbours_Å": {"Al": [1.77, 1.78], "Sc": [1.96]}, "bader_charge_e": -0.97, "largest_move_of_a_film_atom_Å": 0.23, "strain_energy_of_the_film_without_its_guests_on_the_structures_mesh_eV": 0.24, "wavenumbers_cm-1": "1158 1372", "it_and_its_neighbours_Å": "H 0.00 0.00 -2.71; Al 0.47 -1.69 -2.44; Al 0.47 1.69 -2.45; Sc -1.95 0.00 -2.58"}, "minima_on_its_two_sides_in_rev-vdW-DF2": {"outer": {"is": "shallow", "depth_Å": 1.33, "eV_against_the_top_on_the_structures_mesh": -0.29}, "inner": {"is": "deep", "depth_Å": 2.8, "eV_against_the_top_on_the_structures_mesh": -0.1}}}}, "run_times": ["rev-vdW-DF2 single points on a crystal at several volumes in VASP (4 atoms): 396 s on 16 vCPUs (AMD EPYC).", "RPBE single points on a crystal at several volumes in VASP (4 atoms): 30 s on 16 vCPUs (AMD EPYC).", "BEEF-vdW single points on a crystal at several volumes in VASP (4 atoms): 408 s on 16 vCPUs (AMD EPYC).", "r²SCAN+rVV10 single points on a crystal at several volumes in VASP (4 atoms): 170 s on 16 vCPUs (AMD EPYC).", "a search with the learned potential PET-MAD, 6 runs (72 to 73 atoms): 6 to 1,359 s each on 16 vCPUs (AMD EPYC, Intel Xeon).", "rev-vdW-DF2 relaxation of a slab in VASP, with the learned potential PET-MAD choosing the steps, 13 runs (72 to 73 atoms): 355 to 617 s each on 16 vCPUs (AMD EPYC).", "rev-vdW-DF2 single point on a slab in VASP, with Bader's charges by critic2, 9 runs (72 to 73 atoms): 450 to 2,126 s each on 16 vCPUs (AMD EPYC, Intel Xeon).", "RPBE, BEEF-vdW and r²SCAN+rVV10 single points on a slab in VASP, 6 runs (72 to 73 atoms): 1,996 to 4,326 s each on 16 vCPUs (AMD EPYC, Intel Xeon).", "rev-vdW-DF2 test for spin in VASP (72 atoms): 769 s on 16 vCPUs (AMD EPYC).", "rev-vdW-DF2 test for spin, force constants of a guest, and single point without it in VASP, 5 runs (73 atoms): 1,089 to 1,838 s each on 16 vCPUs (AMD EPYC, Intel Xeon).", "rev-vdW-DF2 search for a saddle in VASP, with the learned potential PET-MAD choosing the steps, 5 runs (73 atoms): 452 to 1,155 s each on 16 vCPUs (AMD EPYC, Intel Xeon).", "rev-vdW-DF2 relaxations from a saddle's two sides in VASP, with the learned potential PET-MAD choosing the steps, 2 runs (73 atoms): 736 to 1,361 s each on 16 vCPUs (AMD EPYC, Intel Xeon).", "rev-vdW-DF2 band between two minima in VASP, with the learned potential PET-MAD choosing the steps (73 atoms): 1,876 s on 32 vCPUs (AMD EPYC).", "rev-vdW-DF2 relaxation of a molecule, and its single points in four functionals, in VASP (2 atoms): 132 s on 16 vCPUs (AMD EPYC)."]}